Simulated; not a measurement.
{"formula": "Na2YOsO6", "space_group": "P2_1/c", "property": "orbital make-up of the electronic states", "method": {"name": "r²SCAN, with Löwdin's projections of the states", "program": "our DFT code", "known_error": "In our tests on 61 crystals, our DFT code and VASP agreed within 0.05 eV on a centre and 1 point on a share nine times in ten, but another choice of orbitals often changes a share by 10 to 60% of itself, and typically moves a centre by 0.1 eV, or by 0.3 for an early metal's d and 0.7 for a metal's p."}, "notes": ["Our DFT code projects the states on free atoms' orbitals, made orthogonal by Löwdin's method, and our own script averages over energy, so counts and shares are approximate.", "A shell's centre is the mean energy of the middle 80% of its filled states, over all its element's atoms, and its marks are the means around their 10% and 90% points. Its count includes its share of the bonds, so a formally empty shell has one too.", "What a shell has below the lowest energy that is counted, as in the 2s bands of N, O and F, is left out, so its count can be short.", "Energies are from the Fermi level, and states are counted down to −12 eV. A shell may have gaps between its marks, so its centre is a mean and needn't be a level. Weight in a distant band can pull a mark far out, and the centre too.", "Densities of states are of both spins, and are converged to about 5%, except beside narrow peaks and in dips. Those at the Fermi level are averaged over about 0.1 eV, so beside a steep edge they take in its tail.", "The rest of the states lies in shells that aren't named, such as most elements' outer s, or in no orbital, as between the atoms. Most metals' empty p shells aren't projected on, so their neighbours' counts and shares take in part of that weight.", "The d shell of Y is wide enough to take in part of the neighbours' states, so its weight in the filled states and at the Fermi level can be too high.", "These states are calculated without spin–orbit coupling, which would split Os 5d.", "The remaining notes are on the crystal's structure and ground state.", "Without a U, r²SCAN can turn an insulating oxide or halide with moments into a metal.", "The magnetic orders were compared without spin–orbit coupling, which is strong on Os, and can change which is lowest.", "r²SCAN can give a metal moments that are too large, or that the real one lacks, and can choose the wrong order."], "caution": "The crystal's structure or ground state is in some doubt; see the notes after the results.", "values": {"filled_shells": {"Y 4d": {"electrons_per_atom": 1.3, "centre_eV": -4.01, "lower_mark_eV": -7.0, "upper_mark_eV": -1.5}, "Os 5d": {"electrons_per_atom": 4.8, "centre_eV": -6.46, "lower_mark_eV": -7.2, "upper_mark_eV": -2.5}, "O 2p": {"electrons_per_atom": 4.9, "centre_eV": -3.6, "lower_mark_eV": -6.7, "upper_mark_eV": -1.9}}, "states_at_the_fermi_level_per_eV_per_atom": 0.32, "mean_states_per_eV_per_atom_in_ranges_from_the_fermi_level": {"−1.5 to 0 eV": 0.067, "−0.3 to 0 eV": 0.3, "0 to 0.3 eV": 0.36, "0 to 1.5 eV": 0.33}, "shares_at_the_fermi_level_percent": {"Os 5d": 47, "O 2p": 43, "Y 4d": 7, "the rest": 4}, "states_at_the_fermi_level_per_eV_per_atom_of_its_element": {"Y 4d": 0.22, "Os 5d": 1.5, "O 2p": 0.23}}, "structure": {"cell": {"a": 5.554, "b": 5.678, "c": 9.66, "beta": 124.61}, "sites": [["Na", "4e", 0.2599, 0.0413, 0.7499], ["Y", "2a", 0, 0, 0], ["Os", "2d", 0.5, 0, 0.5], ["O", "4e", 0.1855, 0.0263, 0.2734], ["O", "4e", 0.2702, 0.6838, 0.0439], ["O", "4e", 0.3709, 0.2273, 0.049]], "relaxed_in": "r²SCAN", "starting_structure": "a calculated one from the Alexandria database"}, "ground_state": {"method": "r²SCAN", "program": "our DFT code", "energy_above_hull_meV_per_atom": 18, "magnetic_order": "antiferromagnetic", "kind_of_order_is_decided_in_this_method": false}, "notes_on_the_results": {"notes": ["Within 1.5 eV of the Fermi level the density of states, per eV and atom and averaged over about 0.1 eV, is highest (0.65) at +0.45 eV. It stays above half of that from +0.12 to +0.97 eV. Unaveraged, it is under 0.002, as in a gap or a very light band, from about −1.73 to −0.43 eV.", "The remaining notes are on the crystal's structure and ground state.", "The magnetic order is undecided, since the lowest states are too close to rank with confidence."]}, "run_times": {"this_property": ["Our DFT code, r²SCAN single point with density of states (40 atoms, 96 k-points, 768-point k-mesh for the density of states, spin-polarised): 3.1 min on 16 vCPUs (AMD EPYC)."]}}